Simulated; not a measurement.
{"material": "amorphous Co₆₄Fe₂₆B₁₀", "nominal_atomic_percent": {"B": 10.0, "Co": 64.0, "Fe": 26.0}, "how_its_cells_were_made": "The learned potential PET-OMat-S 1.0 cooled 4 melts of about 100 atoms (starting temperature 2600 to 2900 K) at 71 to 79 K/ps, with its pressure corrected to DFT's, to 45% of their starting temperature, and then to 300 K in a few ps. VASP, in r²SCAN at one k-point, with collinear spin from a ferromagnetic start, then relaxed each glass's atoms and volume at 0 K. So fast a quench leaves more disorder than a real glass has, and the composition may really crystallise or unmix.", "cell": "Number 1 of 4. One cell's values scatter about the glass's.", "atoms_in_the_cell": {"B": 10, "Co": 64, "Fe": 26}, "structure": {"method": "A learned potential's quench, relaxed in r²SCAN by VASP.", "cubic_cell_side_angstrom": 10.226, "positions_angstrom": {"B": [[9.05, 3.93, 1.22], [2.9, 4.34, 4.71], [6.05, 7.91, 4.73], [2.07, 1.83, 1.04], [2.13, 4.94, 0.07], [9.97, 10.22, 5.57], [5.0, 8.05, 3.37], [5.31, 2.33, 7.04], [4.01, 9.97, 8.7], [9.48, 1.8, 8.47]], "Co": [[3.96, 8.19, 7.7], [3.17, 0.71, 4.79], [0.7, 1.2, 9.8], [5.07, 9.62, 1.87], [0.87, 2.8, 7.71], [3.82, 3.0, 3.49], [10.01, 8.27, 5.82], [6.12, 9.9, 8.57], [1.36, 5.31, 3.69], [9.33, 6.56, 3.44], [9.85, 5.92, 5.65], [4.94, 8.57, 9.99], [0.0, 5.36, 7.91], [3.25, 6.72, 9.45], [8.77, 3.62, 7.94], [8.9, 7.19, 1.07], [7.06, 8.06, 2.86], [8.62, 5.3, 9.91], [1.09, 1.49, 5.82], [9.69, 7.75, 8.42], [8.61, 2.53, 10.12], [6.1, 8.57, 6.57], [7.77, 5.22, 2.2], [4.27, 2.41, 0.98], [7.03, 2.04, 8.45], [1.48, 2.86, 4.0], [0.27, 2.51, 1.72], [6.02, 6.14, 3.67], [1.62, 7.36, 4.75], [8.03, 9.75, 4.89], [0.41, 3.86, 9.84], [2.46, 0.99, 7.97], [3.27, 0.83, 2.52], [5.46, 9.89, 4.33], [6.43, 3.71, 3.49], [5.28, 2.02, 5.05], [1.97, 8.97, 8.89], [4.71, 7.15, 1.64], [3.19, 0.45, 0.1], [4.63, 4.12, 7.68], [7.92, 7.35, 5.19], [6.45, 3.53, 0.74], [1.16, 0.1, 1.84], [0.2, 10.06, 7.76], [2.65, 2.89, 9.51], [0.96, 7.65, 2.33], [4.91, 4.4, 5.12], [5.62, 1.69, 2.69], [7.76, 4.99, 4.86], [9.55, 4.05, 3.42], [4.85, 4.7, 2.13], [7.98, 6.0, 7.33], [1.17, 9.69, 4.12], [8.26, 9.06, 7.13], [5.44, 6.53, 8.49], [4.74, 1.79, 8.9], [6.91, 3.49, 6.42], [7.62, 2.0, 4.53], [7.38, 7.7, 8.96], [3.11, 8.69, 3.17], [10.22, 8.97, 0.24], [6.52, 1.09, 0.47], [8.89, 1.35, 6.63], [8.0, 2.48, 2.22]], "Fe": [[1.34, 4.47, 6.01], [6.65, 4.49, 8.79], [3.93, 8.24, 5.39], [8.43, 0.09, 9.11], [9.45, 3.38, 5.65], [3.19, 2.79, 6.31], [6.69, 0.75, 6.45], [6.46, 6.26, 0.51], [4.37, 0.3, 6.74], [9.73, 1.28, 3.73], [0.94, 6.74, 9.91], [9.08, 0.59, 1.21], [4.34, 4.65, 10.07], [9.32, 8.96, 2.91], [2.3, 4.85, 8.26], [3.38, 5.82, 6.32], [3.64, 6.2, 3.83], [7.33, 0.21, 2.76], [2.35, 3.76, 1.77], [1.99, 9.42, 6.34], [2.67, 6.16, 1.62], [7.34, 8.99, 0.69], [1.55, 7.1, 7.27], [0.28, 5.33, 1.53], [5.83, 6.22, 6.19], [2.68, 8.54, 0.87]]}}, "density": {"method": "The volume that VASP's r²SCAN gave after the learned potential's quench.", "known_error": "Against 31 measured amorphous metals it was 3% high on average, and its root-mean-square error in a change was 9%.", "g_per_cm3": 8.28}}